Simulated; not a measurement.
{"formula": "FeIn2SbO7", "space_group": "Imma", "property": "magnetocrystalline anisotropy and orbital moments", "method": {"name": "r²SCAN with spin–orbit coupling, in the projected form, by second variation, without the spins' canting", "program": "dft", "known_error": "On insulators with first-row d³ or high-spin d⁵ ions in our tests, it missed the measured anisotropy by up to 0.35 meV per magnetic atom. On eight of those in the DFT code, second variation missed by up to 0.13 meV, which was half of that crystal's measured value, and gave the wrong sign for one with a tiny anisotropy. r²SCAN has no unique form for spins that can tilt. On 60 random magnets with small cells, in the DFT code but with older PAW data and coarser k-meshes, the spin–orbit part in its multicollinear form, which we trust less, differed from the projected form's by a median of 21%, and had the other sign for 6."}, "notes": ["The anisotropy is for 0 K, and includes the dipolar energy. We haven't tested the orbital moments against measurements.", "An element's sites are numbered as they come in the structure.", "The remaining notes are on the crystal's structure and ground state.", "In our tests on oxides, the gap in r²SCAN with a U missed measured ones by 0.5 eV on average, and was about as often too wide as too narrow.", "r²SCAN+U can choose the wrong magnetic order, or give one to a crystal that really has none."], "structure": {"cell": {"a": 7.099, "b": 7.174, "c": 10.047}, "sites": [["Fe", "4c", 0.25, 0.25, 0.25], ["In", "4a", 0, 0, 0], ["In", "4d", 0.25, 0.25, 0.75], ["Sb", "4b", 0, 0, 0.5], ["O", "4e", 0, 0.25, 0.1502], ["O", "4e", 0, 0.25, 0.576], ["O", "4e", 0, 0.25, 0.8678], ["O", "16j", 0.2051, 0.0322, 0.372]], "relaxed_in": "r²SCAN+U (U = 2.5 eV on Fe)", "starting_structure": "a calculated one from the Alexandria database"}, "values": {"anisotropy_constant_MJ_per_m3": 0.2, "anisotropy_energy_meV_per_magnetic_atom": 0.16, "easy_axis": "b", "hard_axis": "a", "direction_is_clear_of_the_known_error": false, "orbital_moments_μB": {"spins along b": {"Fe": 0.017}, "spins along c": {"Fe": 0.014}}}, "ground_state": {"method": "r²SCAN+U", "program": "dft", "energy_above_hull_meV_per_atom": 84, "magnetic_order": "antiferromagnetic"}, "notes_on_the_results": {"notes": ["In the calculated order, spins are opposed in all of the Fe–Fe pairs at 3.55 Å. The real crystal's pattern can be another.", "Spin–orbit coupling is added to the collinear state by second variation. In r²SCAN the spin moments within atomic spheres are Fe ±3.93, O4 ±0.07 μB. This calculation leaves out the U, so its moments and gap differ from the ground state's. Without spin–orbit coupling, and on a rough k-mesh, the gap is about 0.6 eV.", "The easiest direction comes out as b. Spins along c cost 0.156 meV per magnetic atom more, and along a, the hardest, 0.250. The barrier between the first two is K = 0.195 MJ/m³. In our tests on insulators semilocal functionals have missed by as much as this K, so which direction is easiest is in some doubt.", "In meV per magnetic atom, the energy along c less that along b is made of +0.142 from spin–orbit coupling in second variation and +0.014 from the dipolar fields between the atoms (without a sample's shape). Half the change in each element's spin–orbit energy is Fe +0.114, In +0.013, Sb +0.007, O +0.007. That splits what two elements cause together equally between them, and would add up to the first part if second order were exact.", "Orbital moments are means over a site's atoms, projected on orthogonalised (Löwdin) atomic orbitals, in second variation, and positive where parallel to the atom's spin.", "The dipolar part is summed over the spin density of the run without spin–orbit coupling. It leaves out each atom's field on itself, taking an atom to be all the points that lie nearest to it. With touching spheres as the atoms, it would be +0.009 meV per magnetic atom, in place of +0.014.", "In its projected form, r²SCAN sees the spin density only along the direction that is being tested, so a tilt of the spins away from that direction has no exchange field. Symmetry lets the spins cant when they lie along some of these directions. The projected form leaves out the energy of that canting, which can exceed the whole anisotropy, and reverse its sign. Second variation in the multicollinear form, which includes canting but can also give an ion a false anisotropy, above all one of spin ½, would make the whole energy along c less that along b +0.167 meV per magnetic atom, in place of +0.156.", "The finest k-mesh has 512 points, with a smearing of 0.05 eV. The directions are compared by their free energies at that smearing. The PAW data and the cutoff, of 594 eV, are the defaults of the DFT code."]}, "run_times": {"this_property": ["r²SCAN single point, 2 runs (22 atoms, spin-polarised): 25 s (48 k-points) and 34 s (4×4×4 k-mesh) on 4 vCPUs (Intel Xeon).", "NumPy and SciPy, dipolar sum over the spin density: 19 s on 4 vCPUs (Intel Xeon).", "r²SCAN single point with force-theorem magnetic anisotropy, continued from the converged state, 2 runs (22 atoms, 4×4×4 k-mesh, 8×8×8 k-mesh for the non-self-consistent bands, spin-polarised): 5.9 to 10 min each on 4 vCPUs (Intel Xeon).", "Together these used 69 vCPU-minutes."]}}